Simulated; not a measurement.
{"reaction": "B(allyl)Me2 → BMe2 + allyl", "what": "Loss of allyl from (allyl)dimethylborane as a radical, in the gas", "ligands": {"allyl": "allyl", "Me": "methyl"}, "about": "Each species is calculated as one uncharged molecule in vacuum, in its lowest form found, whatever its form in a real solid, liquid or vapour. Molecules are chosen to fill series, and some have never been made.", "series": ["Loss of allyl from M(allyl)Me2 as a radical, in the gas", "Loss of X from BMe2X as a radical, in the gas"], "method": {"program": "The DFT code, in Gaussian basis sets, with all electrons and scalar relativity (X2C).", "structures": "Shapes, conformers and spins were searched with the learned potential OrbMol-v2. The lowest few of each spin were then relaxed in PBE0-D3(BJ), which also gave the harmonic vibrations. That used x2c-TZVPPall on C and H, and the energies' basis on other atoms.", "energies": "Single points on those structures, each with a search for lower electronic states, in x2c-TZVPPall (quadruple zeta from K on) with added diffuse functions, and with no counterpoise correction. Open shells are unrestricted, and so is a singlet where that lowers it. Each species has the spin that is lowest in ωB97M-V, which is the main method. ωB97M(2) is a double hybrid.", "CCSD(T)": "On restricted Hartree–Fock orbitals, in x2c-TZVPPall, plus MP2's change on going to x2c-QZVPPall with added diffuse functions. Hf to Hg instead have cc-pwCVTZ-PP and cc-pwCVQZ-PP, with core potentials. The valence is correlated, with any shells just under it, and the rest is frozen. It isn't extrapolated to a complete basis. Where CCSD(T)'s reference wasn't Hartree–Fock's lowest determinant, both runs of MP2 kept that reference, by maximum overlap. ", "thermal_terms": "An ideal gas at 1 bar, of rigid rotors with PBE0-D3(BJ)'s unscaled harmonic vibrations. The entropy of modes under about 100 cm⁻¹ is damped by Grimme's formula. Only one conformer counts, so entropies and free energies of floppy molecules are rough. All the methods share these terms, and the spin–orbit shift.", "charges_and_bond_orders": "Intrinsic charges and spin populations come from the DFT code's own form of intrinsic atomic orbitals, and bond orders are Wiberg–Mayer indices in similar orbitals.", "spin_orbit_coupling": "Only degenerate radicals' first-order lowering is counted, from their PBE0 orbitals, or for a free atom from the DFT code's built-in PBE atom."}, "check_against_measurements": "This reaction counts as unchecked, as the check had too few cases like it. On 36 measured main-group bond enthalpies (nearly all to H, halogens or alkyls, and none of them to Ga or In), ωB97M-V is off by a mean of 10 kJ/mol (3.1%), and passes the marks that were set beforehand.", "check_of_the_search": "Of 139 random reactions that were searched again, with 2.5 times the effort and other random starts, 0 of 263 species and 2 of 32 saddles came out over 4 kJ/mol lower. The largest fall in a barrier was 41 kJ/mol (13%). The reaction enthalpies moved by a mean of 0.1 kJ/mol (0.04%). That leaves out 1 whose repeat hadn't ended.", "doubts": ["Some of these results are doubtful; see the notes after them."], "products_less_reactants": {"enthalpy_at_298_K_kJ_per_mol": {"ωB97M-V": 370.7, "PBE0-D3(BJ)": 348.2, "r²SCAN-D4": 324.8, "ωB97M(2)": 371.3, "CCSD(T)": 363.7}, "agreement": "The 5 values agree on its sign. They span 47 kJ/mol, or 13% of ωB97M-V's.", "its_parts_kJ_per_mol": {"ωB97M-V electronic energy": 386.1, "spin–orbit shift": 0.0, "PBE0-D3(BJ) zero-point energy": -18.0, "heating to 298 K": 2.7}, "PBE0-D3(BJ)_entropy_at_298_K_J_per_mol_K": 170, "ωB97M-V_Gibbs_energy_at_1_bar_kJ_per_mol": {"298 K": 320, "500 K": 284, "700 K": 247}, "D3(BJ)_dispersion's_part_of_PBE0's_value_kJ_per_mol": 9.7}, "the_broken_bond_in_PBE0-D3(BJ)": {"ligand": "allyl", "binds": "by 1 of its 3 possible donor atoms", "distances_Å": {"B–C": [1.579, 2.626, 3.669]}, "sum_of_those_bonds'_orders": 1.01, "relaxed_force_constant_N_per_m": 340, "ligand's_intrinsic_charge_e": -0.15, "ligand's_Bader_charge_e": -0.67, "electronic_energy_to_part_the_unrelaxed_fragments_kJ_per_mol": 446, "their_relaxation_afterwards_kJ_per_mol": {"the rest": -6, "the ligand": -77}}, "ceilings_on_the_rate": {"method": "A rough ceiling, as no path was searched: the equilibrium constant, times the rate at which the two products would rejoin if every collision of hard spheres 5 Å across did so, and at most kT/h. A barrier to rejoining, a change of spin or the need to line up makes the real rate lower, perhaps by powers of ten. It's the forward rate alone, in the high-pressure limit, so a small molecule at a reactor's pressure can be far slower, and a surface far faster. The rates aren't checked against measurements, and an error of 10 kJ/mol changes one 8-fold at 300 °C. The methods share their entropies, whose error can be tenfold too, and isn't in the spread.", "200 °C": {"log10_of_the_rate_per_s": {"ωB97M-V": -21.9, "PBE0-D3(BJ)": -19.4, "r²SCAN-D4": -16.9, "ωB97M(2)": -22.0, "CCSD(T)": -21.2}, "spread_across_methods_in_powers_of_ten": 5.1, "in_ωB97M-V": {"set_by": "the products' parting", "ΔH_kJ_per_mol": 370, "log10_of_the_prefactor_of_exp(−ΔH/RT)_per_s": 19.0}}, "300 °C": {"log10_of_the_rate_per_s": {"ωB97M-V": -14.8, "PBE0-D3(BJ)": -12.7, "r²SCAN-D4": -10.6, "ωB97M(2)": -14.8, "CCSD(T)": -14.1}, "spread_across_methods_in_powers_of_ten": 4.2, "in_ωB97M-V": {"set_by": "the products' parting", "ΔH_kJ_per_mol": 370, "log10_of_the_prefactor_of_exp(−ΔH/RT)_per_s": 19.0}}, "400 °C": {"log10_of_the_rate_per_s": {"ωB97M-V": -9.7, "PBE0-D3(BJ)": -8.0, "r²SCAN-D4": -6.2, "ωB97M(2)": -9.8, "CCSD(T)": -9.2}, "spread_across_methods_in_powers_of_ten": 3.6, "in_ωB97M-V": {"set_by": "the products' parting", "ΔH_kJ_per_mol": 369, "log10_of_the_prefactor_of_exp(−ΔH/RT)_per_s": 18.9}}}, "species": [{"species": "B(allyl)Me2", "name": "(allyl)dimethylborane", "formula": "C5H11B", "spin": "singlet", "starts_relaxed": {"by the learned potential": 36, "by DFT, until clearly higher": 2}, "in_PBE0-D3(BJ)": {"bonds_to_the_centre": [{"ligand": "allyl", "count": 1, "binds": "by 1 of its 3 possible donor atoms", "distances_Å": {"B–C": [1.579, 2.626, 3.669]}, "sum_of_those_bonds'_orders": 1.01, "relaxed_force_constant_N_per_m": 340, "ligand's_intrinsic_charge_e": -0.15}, {"ligand": "Me", "count": 2, "distances_Å": {"B–C": 1.566}, "bond_order": 1.03, "relaxed_force_constant_N_per_m": 369, "ligand's_intrinsic_charge_e": -0.13}], "angles_degrees": {"C–B–C": [121], "C–B–allyl": [119, 121]}, "centre's_charge_e": {"intrinsic": 0.41, "Bader": 2.0}, "dipole_moment_D": 0.65, "highest_filled_level_eV": -7.03, "orbital_gap_eV": 6.74, "zero_point_energy_kJ_per_mol": 385.1, "entropy_at_298_K_J_per_mol_K": 379, "strongest_harmonic_infrared_bands_[cm⁻¹,km/mol]": [[938, 60], [1269, 52], [1318, 69], [1329, 140], [3127, 52]], "atoms_Å": "B 0.000 0.000 0.000; C -1.163 0.285 1.029; C -1.294 -0.625 2.198; C -1.164 -0.269 3.469; H -1.117 1.333 1.351; H -2.072 0.231 0.406; H -1.487 -1.672 1.972; H -0.971 0.761 3.750; H -1.246 -0.992 4.272; C 0.328 1.087 -1.079; H -0.413 1.882 -1.178; H 0.526 0.651 -2.062; H 1.274 1.559 -0.779; C 0.800 -1.345 0.048; H 0.115 -2.173 -0.181; H 1.161 -1.552 1.060; H 1.636 -1.405 -0.650"}}, {"species": "BMe2", "name": "dimethylboron", "formula": "C2H6B", "spin": "doublet", "⟨S²⟩_in_ωB97M-V": 0.751, "starts_relaxed": {"by the learned potential": 16, "by DFT, until clearly higher": 1}, "in_PBE0-D3(BJ)": {"bonds_to_the_centre": [{"ligand": "Me", "count": 2, "distances_Å": {"B–C": 1.544}, "bond_order": 1.09, "relaxed_force_constant_N_per_m": 382, "ligand's_intrinsic_charge_e": -0.12}], "angles_degrees": {"C–B–C": [129]}, "centre's_charge_e": {"intrinsic": 0.25, "Bader": 1.37}, "centre's_intrinsic_spin_population": 0.91, "dipole_moment_D": 1.06, "highest_filled_level_eV": -4.94, "orbital_gap_eV": 4.09, "zero_point_energy_kJ_per_mol": 193.3, "entropy_at_298_K_J_per_mol_K": 291, "strongest_harmonic_infrared_bands_[cm⁻¹,km/mol]": [[1009, 20], [1174, 29], [1328, 125], [1450, 16], [3056, 39]], "atoms_Å": "B 0.000 0.000 0.000; C -0.591 -1.391 -0.316; H -1.678 -1.278 -0.183; H -0.285 -2.186 0.365; H -0.435 -1.714 -1.353; C 0.295 1.178 -0.953; H -0.325 1.179 -1.859; H 1.333 1.023 -1.287; H 0.269 2.165 -0.491"}}, {"species": "allyl", "name": "allyl radical", "formula": "C3H5", "smiles": "[CH2]C=C", "spin": "doublet", "⟨S²⟩_in_ωB97M-V": 0.783}], "notes_on_the_results": {"doubts": ["The DFT code warned of allyl in CCSD(T) (reference not lowest), so that method's value is less sure."]}, "run_times": ["search over shapes, conformers and spins, with the learned potential OrbMol-v2, 3 runs (8 to 17 atoms): 24 to 104 s each on 4 vCPUs (AMD EPYC).", "PBE0-D3(BJ) relaxations and vibrations, in the DFT code (17 atoms): 84 s on 8 vCPUs (AMD EPYC).", "single points in four functionals, with PBE0's charges and bond orders, in the DFT code (17 atoms): 56 s on 8 vCPUs (AMD EPYC).", "PBE0-D3(BJ) relaxations and vibrations, in the DFT code, 2 runs (8 to 9 atoms): 36 to 55 s each on 4 vCPUs (AMD EPYC).", "single points in four functionals, with PBE0's charges and bond orders, in the DFT code, 2 runs (8 to 9 atoms): 14 to 56 s each on 4 vCPUs (AMD EPYC).", "CCSD(T) in a triple-zeta basis, and MP2 in a quadruple-zeta one, in the DFT code (17 atoms): 81 s on 16 vCPUs (AMD EPYC).", "CCSD(T) in a triple-zeta basis, and MP2 in a quadruple-zeta one, in the DFT code, 3 runs (8 to 9 atoms): 27 to 34 s each on 8 vCPUs (AMD EPYC).", "PBE0-D3(BJ) single points of the two unrelaxed fragments, in the DFT code (9 atoms): 8 s on 4 vCPUs (Intel Xeon)."]}